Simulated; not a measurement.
{"formula": "Mg2ZnSe2S", "space_group": "Cmc2_1", "property": "point defect", "of": {"defect": "Al on Zn's site"}, "method": {"name": "HSE06 supercell at one k-point, with the atoms held where r²SCAN left them after a search in PBEsol, and corrected for its size", "program": "VASP 6.6.1, with our DFT code for the band gap and the permittivities, and pydefect 0.10.1 for the correction"}, "notes": ["Charges from +1 to −1 were calculated, in a supercell of 48 atoms whose images lie 9.6 Å apart. There, at one mean-value k-point, away from Γ, VASP relaxed twelve defect structures with PBEsol, and then, with r²SCAN, the best at each charge that the defect held. A relaxation stops, often at its first step in the second functional, once it is predicted to gain under 4 meV more in the first or 8 meV in the second, and that gain is counted. One that runs out of steps may have up to 50 meV left. The size correction (after Kumagai and Oba) uses a static permittivity of 7.2 to 7.8 by axis.", "Only the nearest neighbours are listed, so longer bonds may be left out.", "The remaining notes are on the crystal's structure and ground state.", "The gap in r²SCAN is typically 20 to 30% too narrow, by our tests."], "caution": "Some of these results are doubtful; see the notes after them.", "structure": {"cell": {"a": 12.335, "b": 7.063, "c": 6.575}, "sites": [["Mg", "8b", 0.1598, 0.1744, 0], ["Zn", "4a", 0, 0.3483, 0.4813], ["Se", "8b", 0.1596, 0.1752, 0.6086], ["S", "4a", 0, 0.3472, 0.1233]], "relaxed_in": "r²SCAN", "starting_structure": "a calculated one from the Alexandria database"}, "values": {"host_band_gap_eV": 3.53, "stable_charges": [1, 0], "further_charges_may_be_stable": true, "transition_levels": [{"charges": "+1/0", "above_valence_band_eV": 3.48, "below_conduction_band_eV": 0.05, "kind": "shallow donor"}]}, "ground_state": {"method": "r²SCAN", "program": "our DFT code", "energy_above_hull_meV_per_atom": 30, "magnetic_order": "none"}, "notes_on_the_results": {"notes": ["VASP then ran HSE06 on four of the defect's structures and on the perfect cell, with the atoms held. Those are the states that were stable in r²SCAN or might become so, and the hybrid hasn't tested any other charge. The valence-band top is the perfect cell's highest level, moved by r²SCAN's step from its k-point to the true top, and the gap of 3.5 eV is HSE06's by our DFT code.", "As the Fermi level rises through the gap, the defect's charge goes from +1 to 0. (+1/0) is shallow: no deeper state of its electron was found, and a hydrogen-like model with a calculated band mass of 0.22 free-electron masses binds it by roughly 0.054 eV. No negative state was found to be stable in the gap (but no starting structure put a second electron into the first one's distortion).", "Counting from the valence-band top, the study from r²SCAN's energies, in the same gap, has (+1/0) at 3.44 eV. That study's energy at a charge of 0 isn't plain r²SCAN's, whose self-interaction tends to spread a carrier. The trapped electron's energy is taken from its orbital, as calculated in the same structure without that carrier. Not all of that study's levels are settled.", "At a charge of +1, it has 2 S at 2.28 Å and 2 Se at 2.39 Å, where Zn had 2 S at 2.35 Å and 2 Se at 2.46 Å.", "A shallow level's depth isn't the hybrid's own, since the model takes its mass and permittivity from the study in r²SCAN. HSE06 often makes so wide a gap too narrow, by a few tenths of an eV or, in the widest, by over 2 eV, so levels may lie further from one edge or both than is given, and one just inside the true gap may be missed."], "on_the_method": {"known_error": "Twenty donors' levels were 0.13 eV from measured ones on average, but the eight deeper than 0.1 eV were 0.3 off and the worst 1.2."}}, "run_times": {"this_property": ["Our DFT code, r²SCAN single point (12 atoms, 36 k-points): 10 s on 4 vCPUs (AMD EPYC).", "Our DFT code, HSE06 single point (12 atoms, 3×3×3 k-mesh): 38 s on 16 vCPUs (AMD EPYC).", "Our DFT code, r²SCAN single point with band energies (12 atoms, 64 k-points, bands at 4 k-points): 14 s on 4 vCPUs (AMD EPYC).", "Our DFT code, r²SCAN DFPT Γ-point phonons, permittivity and Born charges with their ground state (12 atoms, 36 k-points, further k-points of its own for the field's response): 40 s on 16 vCPUs (AMD EPYC).", "pydefect, finite-size charge corrections, 17 runs: 2 to 4 s each on 4 vCPUs (AMD EPYC), summing to 45 s.", "Its runs, timed or not, include those on the perfect crystal, and the semilocal search for the defect's structures."]}}